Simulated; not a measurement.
{"formula": "Hf2Zn2Ga", "space_group": "Cmmm", "property": "Bader charges", "method": {"name": "r²SCAN, with Bader's analysis of the density", "program": "our DFT code", "known_error": "In our tests on over 100 crystals, our DFT code's and VASP's mean charges of an element differed by 0.01 e in the median, and by about 0.3 e at most, in perchlorates, where our DFT code's match a calculation with all the electrons."}, "notes": ["A Bader charge is not an oxidation state: in a salt it's usually smaller, and in an alloy it also counts how the atoms share the space.", "Our own script averages the atoms' charges, and gives any maximum of the density on a bond between two like atoms of a non-metal or metalloid to those atoms.", "Electrons between the atoms, as in an electride, count as an atom's unless the density has a maximum there.", "The values leave out spin–orbit coupling."], "values": {"mean_charges_e": {"Hf": 1.15, "Zn": -0.73, "Ga": -0.83}, "mean_basin_volumes_Å3": {"Hf": 16.1, "Zn": 16.4, "Ga": 20.1}}, "structure": {"cell": {"a": 4.191, "b": 13.109, "c": 3.099}, "sites": [["Hf", "4i", 0, 0.1165, 0], ["Zn", "4j", 0, 0.2999, 0.5], ["Ga", "2c", 0.5, 0, 0.5]], "relaxed_in": "r²SCAN", "starting_structure": "a calculated one from the Alexandria database"}, "ground_state": {"method": "r²SCAN", "program": "our DFT code", "energy_above_hull_meV_per_atom": 71, "magnetic_order": "none"}, "run_times": {"this_property": ["Our DFT code, r²SCAN single point with Bader charges (5 atoms, 1,080 k-points): 30 s on 4 vCPUs (AMD EPYC)."]}}